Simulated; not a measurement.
{"formula": "Mg2Pd4AuTe", "space_group": "R-3m", "property": "electric field gradients and quadrupole couplings", "method": {"name": "r²SCAN", "program": "our DFT code", "known_error": "These runs use's own PAW data, which differ from the ground state's."}, "notes": ["The gradients are for atoms at rest. Vzz is the tensor's principal value of largest size. A coupling is the size of eQVzz/h, for the isotope's tabulated quadrupole moment Q (Stone, IAEA, INDC(NDS)-0833, 2021). A site's number counts its element's sites in the structure's order.", "Spin–orbit coupling is left out, which can move the gradients at and beside Au and Te. In our tests it moved some heavy elements' by next to nothing, and Bi's in Bi₂Se₃ by over half."], "caution": "Some of these results are doubtful; see the notes after them.", "structure": {"cell": {"a": 4.553, "c": 22.343}, "sites": [["Mg", "6c", 0, 0, 0.2582], ["Pd", "6c", 0, 0, 0.128], ["Pd", "6c", 0, 0, 0.3771], ["Au", "3a", 0, 0, 0], ["Te", "3b", 0, 0, 0.5]], "relaxed_in": "r²SCAN", "starting_structure": "a calculated one from the Alexandria database"}, "values": {"sites": {"Mg": {"Vzz_1e21_V_per_m2": 0.0}, "Pd1": {"Vzz_1e21_V_per_m2": -2.14, "asymmetry": 0.0, "isotope": "105Pd", "quadrupole_coupling_size_MHz": 34.1, "highest_NQR_line_MHz": 10.2}, "Pd2": {"Vzz_1e21_V_per_m2": 1.8, "asymmetry": 0.0, "isotope": "105Pd", "quadrupole_coupling_size_MHz": 28.8, "highest_NQR_line_MHz": 8.64}, "Au": {"Vzz_1e21_V_per_m2": 2.28, "asymmetry": 0.0, "Vzz_axis": "along c (towards a neighbouring Pd)", "isotope": "197Au", "quadrupole_coupling_size_MHz": 30.2, "highest_NQR_line_MHz": 15.1}, "Te": {"Vzz_1e21_V_per_m2": null}}}, "ground_state": {"method": "r²SCAN", "program": "our DFT code", "energy_above_hull_meV_per_atom": 89, "magnetic_order": "none"}, "notes_on_the_results": {"notes": ["In 10²¹ V/m², Vzz comes out as −1.95 (asymmetry 0.00) at Te. That isn't given as a value, since it changes much with the k-points.", "By Löwdin's projections in our DFT code, Au's d orbitals hold 9.79 electrons, and dxy + dx²−y² − (dxz + dyz)/2 − dz² is −0.01, with z along the axis of Vzz. These counts move charge from anions to cations, so they compare only between sites with like neighbours, and to about 0.03 electron. A positive imbalance makes Vzz more positive, but uneven p orbitals, which aren't counted, often outweigh it.", "At Mg, Vzz is under 0.005 in size, and is counted as zero.", "The gradient at Pd1 and Pd2 is what is left of large parts that cancel. In our repeats of gradients over 0.3 × 10²¹ V/m² that passed our other checks, our DFT code's and VASP's sizes differed by over a quarter at 3 of 36 sites of Pd.", "The gradient at Au is less sure than the known error says. Those of linear gold(I) were 11 to 38% too small, and those of square-planar gold(III) up to 1.9 mm/s off, most of all where the measured one is near zero.", "At Pd1 and Pd2, a coarser mesh of k-points may change the gradient by up to a quarter, or by 0.04 × 10²¹ V/m² where it is small."]}, "run_times": {"this_property": ["Our DFT code, r²SCAN single point with electric field gradients (8 atoms, 2,916 k-points): 54 s on 4 vCPUs (Intel Xeon).", "Our DFT code, r²SCAN single point with electric field gradients on a coarser k-mesh as a check (8 atoms, 1,372 k-points): 30 s on 4 vCPUs (Intel Xeon).", "Our DFT code, r²SCAN single point (8 atoms, 864 k-points): 27 s on 4 vCPUs (AMD EPYC).", "Together these used 7.4 vCPU-minutes."]}}